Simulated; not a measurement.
{"formula": "K2TlGaO4", "space_group": "I-4", "property": "refractive index and optical absorption", "method": {"name": "r²SCAN by independent particles, moved to HSE06's gap, without excitons, local fields, phonons or spin–orbit coupling", "program": "dft", "known_error": "In our tests on 54 crystals with direct gaps over 1.2 eV, it missed the refractive index measured below the gap by 3% on average, while Abbe numbers were about a quarter too high, and absorption near the edge was often only half the measured."}, "notes": ["If p, d or f levels of Tl form a band edge, spin–orbit coupling mixes them, which can shrink the spread between polarisations.", "The onsets share the error of HSE06's gap. In our tests on 31 oxides and halides of Zn, Cd, Ga, In, Ge, Sn or Sb, HSE06's gap was nearly always narrower than the measured one, by 0.55 eV on average.", "The remaining notes are on the crystal's structure and ground state.", "The gap in r²SCAN is typically 20 to 30% too narrow, by our tests."], "values": {"refractive_index_at_long_wavelengths": 1.88, "electronic_permittivity": 3.53, "refractive_index_at_589_nm": 1.97, "refractive_index_at_589_nm_by_polarisation": {"across c": 1.99, "along c": 1.94}, "birefringence_at_long_wavelengths": 0.072, "birefringence_at_589_nm": 0.054, "abbe_number": 10, "onset_of_direct_absorption_at_1_per_μm_eV": 2.83, "onset_above_band_gap_eV": 0.03, "onset_of_direct_absorption_at_10_per_μm_eV": 3.45, "direct_absorption_at_589_nm_per_μm": 0, "efficiency_of_an_ideal_solar_cell_0.5_μm_thick_by_direct_absorption_percent": 6.4}, "structure": {"cell": {"a": 5.946, "c": 7.631}, "sites": [["K", "2a", 0, 0, 0], ["K", "2c", 0, 0.5, 0.25], ["Tl", "2b", 0, 0, 0.5], ["Ga", "2d", 0, 0.5, 0.75], ["O", "8g", 0.1582, 0.2783, 0.6313]], "relaxed_in": "r²SCAN", "starting_structure": "a calculated one from the Alexandria database"}, "ground_state": {"method": "r²SCAN", "program": "dft", "energy_above_hull_meV_per_atom": 50, "magnetic_order": "none"}, "notes_on_the_results": {"notes": ["Every transition is moved up by 0.96 eV, which makes the least direct gap 2.80 eV, as in HSE06. That is also its band gap.", "The transition across r²SCAN's least direct gap, at Γ, is allowed: its Kane energy 2|p|²/m is 1.13 eV, as a mean over polarisations (0.00 across c and 3.4 along c).", "Some polarisation reaches 1 per μm at 2.80 eV, and at 3.22 eV all of them do, a spread of 0.42 eV. By axis, it is first reached at 3.22 eV across c and 2.80 eV along c.", "Up to 10 eV, the mean ε₂, smoothed by 0.1 eV, has peaks of 4.1 at 4.7 eV, 2.6 at 8.0 eV and 2.6 at 8.5 eV.", "Sunlight (AM1.5G) offers 3.1 mA/cm² above the band gap of 2.80 eV, of which a film 500 nm thick on a mirror, with no reflection at its front, absorbs 2.8. With only the radiative loss of a perfect absorber with that gap, a film's efficiency would be 6.4%."]}, "run_times": {"this_property": ["HSE06 single point (8 atoms, 4×4×4 k-mesh): 22 s on 16 vCPUs (Intel Xeon).", "r²SCAN single point with independent-particle optics (8 atoms, 5×5×5 k-mesh, 62 bands, k·p interpolation between the k-points): 28 s on 4 vCPUs (Intel Xeon).", "r²SCAN single point with independent-particle optics (8 atoms, 5×5×5 k-mesh, 1 k-point for the optics, 13 empty bands): 12 s on 4 vCPUs (Intel Xeon).", "Together these used 8.5 vCPU-minutes."]}}